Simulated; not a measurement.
{"formula": "Sc4C2As", "space_group": "Cmcm", "property": "magnetic ground state among collinear orders", "method": {"name": "r²SCAN", "program": "dft", "known_error": "On metals with no moment on V to Ni or in an f shell in our tests, it told rightly whether a magnet has a net moment or is an antiferromagnet in 4 of 7, gave moments to 7 of 18 that have no magnetic order, and made weak magnets' moments several times too large. Its competing phases and elements may have used any of our builds. Put on one zero, their energies agreed within 0.13 meV per atom in nine of ten, but about one magnetic run in fifty ended in another state."}, "notes": ["The moments are spins alone, and a site's is that within a sphere whose radius is about 0.4 of its atom's shortest bond.", "A label such as Sc2 counts that element's sites, in the structure's order.", "r²SCAN can give a metal moments that are too large, or that the real one lacks, and can choose the wrong order."], "caution": "Some of these results are doubtful; see the notes after them.", "values": {"magnetic_order": "antiferromagnetic", "kind_of_order_is_decided_in_this_method": false, "net_moment_μB_per_formula_unit": 0.0, "site_moments_μB": {"Sc2": [0.17, -0.17], "Sc3": [0.04, -0.04]}, "list_of_orders": [{"order": "the ground state's order (spins opposed in all of the Sc2–Sc2 pairs at 5.98 Å and all at 6.93 Å)", "energy_meV_per_magnetic_atom": -3.9}, {"order": "spins opposed in half of the Sc2–Sc2 pairs at 5.98 Å and half at 6.93 Å", "energy_meV_per_magnetic_atom": -2.4}, {"order": "parallel spins", "energy_meV_per_magnetic_atom": 0}, {"order": "spins opposed in half of the Sc2–Sc2 pairs at 6.93 Å (0.2 μB on only half of the Sc)", "energy_meV_per_magnetic_atom": 10.1}]}, "structure": {"cell": {"a": 3.494, "b": 11.178, "c": 11.552}, "sites": [["Sc", "4a", 0, 0, 0], ["Sc", "4c", 0, 0.4307, 0.25], ["Sc", "8f", 0, 0.2626, 0.606], ["C", "8f", 0, 0.3656, 0.0599], ["As", "4c", 0, 0.1117, 0.25]], "relaxed_in": "r²SCAN", "starting_structure": "a calculated one from the Open Quantum Materials Database"}, "ground_state": {"method": "r²SCAN", "program": "dft", "energy_above_hull_meV_per_atom": 0}, "notes_on_the_results": {"notes": ["By their coarse meshes of k-points, the list's energies can be several meV off.", "The magnetic order is undecided, since the lowest states are too close to rank with confidence. One of them has a net moment of 1.0 μB per formula unit, and the values are for another. Spins are parallel out to 5.86 Å, and opposed in all of the Sc2–Sc2 pairs at 5.98 Å and in all at 6.93 Å. The spins form alternating (001) layers, 5.8 Å apart.", "This is the lowest state found from 11 collinear starts. The list's distances and energies, per magnetic atom, are from rougher runs with fewer k-points, on the structure relaxed from parallel spins. With the full k-points, and relaxed only where that promised a gain, this state lies 3.1 meV per magnetic atom below parallel spins. Relaxing this order promised next to no gain, so its structure is the one to which the parallel start relaxed. The list leaves out the state without moments, which lies at +152. The atoms that count as magnetic here are 1/4 of the Sc."]}}